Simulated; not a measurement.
{"material": "Al(111) on W-ended WC(0001) (tungsten carbide structure)", "family": "metal films on ceramics with which they would react", "design": {"metal": "Al(111)", "substrate": "WC(0001):W"}, "interface": "Al(111) on W-ended WC(0001) (tungsten carbide structure)", "metal_structure": "fcc", "model": "A clean film on a clean face, at 0 K. It is strained to a common cell with at least six of its atoms to a layer, and never to a smaller one or a multiple of that, even where the two lattices match, so it usually meets the face at many different sites. The work of adhesion is the work to part them, or twice the metal's surface energy if that is less. The contact angle follows from it by the Young–Dupré equation.", "method": "r²SCAN+rVV10 with PAW at 450 eV, in the DFT code. The learned potential PET-MAD searched for the face's reconstruction and the film's placing, and DFT relaxed the lowest that it found, with the ceramic's lower half held and the film's outer layers rigid. There is no dipole correction. Each material's crystal and surface energy, and an insulator's band edges, were calculated once beforehand, and aren't among this design's timed runs.", "check_against_measurements": {"summary": "This method failed its check. On 45 pairs that would react, changes in the work of adhesion were 1.3 J/m² from those of liquid drops, mostly read at second hand, where 0.45 was allowed and predicting none gives 0.94. Under half of the large changes had the right sign. The drops' works were divided by 0.78, for temperature. A real drop lies on the products of its reaction, while this film lies on the unreacted crystal. The angle was not scored, and the height and any barrier are unchecked.", "properties": {}}, "work_of_adhesion_J_per_m2": 2.06, "work_to_part_J_per_m2": 4.09, "work_to_part_before_sides_relax_J_per_m2": 4.45, "work_to_part_by_PET_MAD_J_per_m2": 3.96, "given_back_as_sides_relax_J_per_m2": {"film": 0.3, "ceramic": 0.06}, "contact_angle_degrees": 0, "metal_surface_energy_J_per_m2": 1.03, "ceramic_surface_energy_mean_of_both_faces_J_per_m2": 5.39, "first_layer_above_highest_ceramic_atom_angstrom": 2.25, "first_layer_to_nearest_ceramic_atom": {"Al–W": {"least_angstrom": 2.58, "mean_angstrom": 2.66, "film_atoms": 13, "film_atoms_near_the_least": 13, "near_means_within_angstrom": 0.35}, "Al–C": {"least_angstrom": 3.63, "mean_angstrom": 3.73, "film_atoms": 13, "film_atoms_near_the_least": 12, "near_means_within_angstrom": 0.35}}, "in_the_top_angstrom_of_a_cell_of_the_bare_face": "1 W", "area_angstrom2": 87.8, "film_principal_strains": [-0.01, -0.01], "angle_as_laid_between_film_shortest_in_plane_bond_and_face_shortest_repeat_degrees": 16.1, "k_mesh": [3, 3, 1], "structure_relaxed_by_PET_MAD": {"cell_angstrom": [[-8.72, 5.035, 0.0], [-8.72, -5.035, 0.0], [0.0, 0.0, 27.033]], "elements": ["W", "W", "W", "W", "W", "W", "W", "W", "W", "W", "W", "W", "C", "C", "C", "C", "C", "C", "C", "C", "C", "C", "C", "C", "W", "W", "W", "W", "W", "W", "W", "W", "W", "W", "W", "W", "C", "C", "C", "C", "C", "C", "C", "C", "C", "C", "C", "C", "W", "W", "W", "W", "W", "W", "W", "W", "W", "W", "W", "W", "C", "C", "C", "C", "C", "C", "C", "C", "C", "C", "C", "C", "Al", "Al", "Al", "Al", "Al", "Al", "Al", "Al", "Al", "Al", "Al", "Al", "Al", "Al", "Al", "Al", "Al", "Al", "Al", "Al", "Al", "Al", "Al", "Al", "Al", "Al", "Al", "Al", "Al", "Al", "Al", "Al", "Al", "Al", "Al", "Al", "Al", "Al", "Al", "Al", "Al", "Al", "Al", "Al", "Al", "Al", "Al", "Al", "Al", "Al", "Al", "Al"], "positions_angstrom": [[-14.466, -0.047, 12.298], [-11.528, -0.034, 12.309], [-10.19, 2.622, 12.308], [-10.135, -2.514, 12.347], [-8.715, 0.072, 12.296], [-7.245, 2.549, 12.297], [-7.29, -2.555, 12.345], [-5.857, -0.008, 12.3], [-13.056, -2.555, 12.301], [-4.438, -2.584, 12.301], [-2.976, -0.033, 12.302], [-8.736, -4.999, 12.356], [-14.518, -1.693, 10.886], [-11.613, -1.693, 10.911], [-10.165, 0.884, 10.912], [-10.189, -4.202, 10.93], [-8.72, -1.662, 10.925], [-7.265, 0.859, 10.886], [-7.256, -4.209, 10.926], [-5.839, -1.687, 10.909], [-4.383, 0.83, 10.888], [-13.048, 0.807, 10.91], [-2.951, -1.69, 10.913], [-8.716, 3.38, 10.914], [-14.529, -0.004, 9.468], [-11.619, -0.0, 9.471], [-10.178, 2.526, 9.472], [-10.17, -2.519, 9.477], [-8.721, 0.006, 9.468], [-7.267, 2.524, 9.463], [-7.272, -2.521, 9.476], [-5.82, -0.003, 9.463], [-4.355, 2.513, 9.463], [-4.365, -2.524, 9.47], [-2.912, -0.002, 9.47], [-0.001, 0.004, 9.478], [-5.813, 3.356, 8.089], [-11.627, -1.678, 8.089], [-10.173, 0.839, 8.089], [-1.453, 0.839, 8.089], [-8.72, -1.678, 8.089], [-7.267, 0.839, 8.089], [-7.267, -4.196, 8.089], [-5.813, -1.678, 8.089], [-4.36, 0.839, 8.089], [-13.08, 0.839, 8.089], [-2.907, -1.678, 8.089], [-8.72, 3.356, 8.089], [-14.537, 0.001, 6.59], [-11.63, 0.001, 6.59], [-10.177, 2.518, 6.59], [-10.177, -2.516, 6.59], [-8.723, 0.001, 6.59], [-7.27, 2.518, 6.59], [-7.27, -2.516, 6.59], [-5.817, 0.001, 6.59], [-4.363, 2.518, 6.59], [-4.363, -2.516, 6.59], [-2.91, 0.001, 6.59], [-0.003, 0.001, 6.59], [-5.82, 3.357, 5.5], [-11.633, -1.677, 5.5], [-10.18, 0.84, 5.5], [-1.46, 0.84, 5.5], [-8.727, -1.677, 5.5], [-7.273, 0.84, 5.5], [-7.273, -4.195, 5.5], [-5.82, -1.677, 5.5], [-4.367, 0.84, 5.5], [-13.087, 0.84, 5.5], [-2.913, -1.677, 5.5], [-8.727, 3.357, 5.5], [-10.146, 1.447, 14.583], [-12.214, 3.127, 14.582], [-6.279, -1.454, 14.544], [-15.131, 0.962, 14.589], [-9.342, -0.935, 14.608], [-8.764, -3.332, 14.616], [-8.311, 3.594, 14.54], [-12.644, 0.482, 14.562], [-11.611, -2.21, 14.55], [-1.785, -0.057, 14.608], [-14.351, -1.729, 14.517], [-4.505, 0.683, 14.52], [-7.348, 1.018, 14.513], [-9.667, 3.583, 16.881], [-3.612, -0.619, 16.916], [-6.283, 0.131, 16.88], [-5.59, -2.593, 16.876], [-8.957, 0.885, 16.906], [-8.285, -1.813, 16.923], [-16.372, 0.498, 16.922], [-11.663, 1.677, 16.904], [-11.005, -1.004, 16.886], [-10.328, -3.728, 16.922], [-13.696, -0.271, 16.906], [-4.292, 2.073, 16.88], [-6.966, 2.825, 16.882], [-0.484, 0.125, 19.23], [-3.167, 0.9, 19.23], [-5.85, 1.674, 19.23], [-5.179, -1.036, 19.23], [-8.533, 2.449, 19.23], [-7.862, -0.262, 19.23], [-7.191, -2.973, 19.23], [-11.216, 3.224, 19.23], [-10.545, 0.513, 19.23], [-9.874, -2.198, 19.23], [-13.228, 1.287, 19.23], [-12.558, -1.424, 19.23], [-15.241, -0.649, 19.23], [-10.098, 2.062, 21.533], [-12.781, 2.836, 21.533], [-6.744, -1.424, 21.533], [-14.794, 0.9, 21.533], [-9.427, -0.649, 21.533], [-8.756, -3.36, 21.533], [-8.086, 3.998, 21.533], [-12.11, 0.125, 21.533], [-11.44, -2.586, 21.533], [-2.049, -0.262, 21.533], [-14.123, -1.811, 21.533], [-4.732, 0.513, 21.533], [-7.415, 1.287, 21.533]]}, "structure_relaxed_by_DFT": {"cell_angstrom": [[-8.72, 5.035, 0.0], [-8.72, -5.035, 0.0], [0.0, 0.0, 27.033]], "elements": ["W", "W", "W", "W", "W", "W", "W", "W", "W", "W", "W", "W", "C", "C", "C", "C", "C", "C", "C", "C", "C", "C", "C", "C", "W", "W", "W", "W", "W", "W", "W", "W", "W", "W", "W", "W", "C", "C", "C", "C", "C", "C", "C", "C", "C", "C", "C", "C", "W", "W", "W", "W", "W", "W", "W", "W", "W", "W", "W", "W", "C", "C", "C", "C", "C", "C", "C", "C", "C", "C", "C", "C", "Al", "Al", "Al", "Al", "Al", "Al", "Al", "Al", "Al", "Al", "Al", "Al", "Al", "Al", "Al", "Al", "Al", "Al", "Al", "Al", "Al", "Al", "Al", "Al", "Al", "Al", "Al", "Al", "Al", "Al", "Al", "Al", "Al", "Al", "Al", "Al", "Al", "Al", "Al", "Al", "Al", "Al", "Al", "Al", "Al", "Al", "Al", "Al", "Al", "Al", "Al", "Al"], "positions_angstrom": [[-14.474, -0.046, 12.276], [-11.536, -0.026, 12.288], [-10.195, 2.612, 12.286], [-10.148, -2.514, 12.314], [-8.712, 0.071, 12.276], [-7.249, 2.547, 12.276], [-7.284, -2.543, 12.311], [-5.853, -0.004, 12.278], [-13.062, -2.55, 12.278], [-4.429, -2.581, 12.283], [-2.977, -0.028, 12.279], [-8.733, -5.009, 12.32], [-14.516, -1.694, 10.9], [-11.613, -1.69, 10.923], [-10.164, 0.885, 10.922], [-10.194, -4.201, 10.939], [-8.716, -1.657, 10.936], [-7.263, 0.864, 10.9], [-7.252, -4.211, 10.936], [-5.833, -1.686, 10.922], [-4.384, 0.831, 10.901], [-13.046, 0.807, 10.92], [-2.952, -1.69, 10.922], [-8.717, 3.377, 10.924], [-14.529, -0.004, 9.461], [-11.62, 0.0, 9.464], [-10.177, 2.524, 9.464], [-10.172, -2.519, 9.47], [-8.72, 0.006, 9.461], [-7.267, 2.523, 9.458], [-7.27, -2.519, 9.469], [-5.818, -0.002, 9.458], [-4.356, 2.514, 9.458], [-4.364, -2.523, 9.463], [-2.912, -0.002, 9.462], [-0.001, 0.003, 9.47], [-5.813, 3.356, 8.089], [-11.627, -1.678, 8.089], [-10.173, 0.839, 8.089], [-1.453, 0.839, 8.089], [-8.72, -1.678, 8.089], [-7.267, 0.839, 8.089], [-7.267, -4.196, 8.089], [-5.813, -1.678, 8.089], [-4.36, 0.839, 8.089], [-13.08, 0.839, 8.089], [-2.907, -1.678, 8.089], [-8.72, 3.356, 8.089], [-14.537, 0.001, 6.59], [-11.63, 0.001, 6.59], [-10.177, 2.518, 6.59], [-10.177, -2.516, 6.59], [-8.723, 0.001, 6.59], [-7.27, 2.518, 6.59], [-7.27, -2.516, 6.59], [-5.817, 0.001, 6.59], [-4.363, 2.518, 6.59], [-4.363, -2.516, 6.59], [-2.91, 0.001, 6.59], [-0.003, 0.001, 6.59], [-5.82, 3.357, 5.5], [-11.633, -1.677, 5.5], [-10.18, 0.84, 5.5], [-1.46, 0.84, 5.5], [-8.727, -1.677, 5.5], [-7.273, 0.84, 5.5], [-7.273, -4.195, 5.5], [-5.82, -1.677, 5.5], [-4.367, 0.84, 5.5], [-13.087, 0.84, 5.5], [-2.913, -1.677, 5.5], [-8.727, 3.357, 5.5], [-10.106, 1.515, 14.619], [-12.275, 3.115, 14.618], [-6.333, -1.427, 14.561], [-15.071, 0.992, 14.586], [-9.372, -0.921, 14.596], [-8.744, -3.338, 14.584], [-8.261, 3.644, 14.56], [-12.581, 0.429, 14.605], [-11.608, -2.253, 14.564], [-1.786, -0.081, 14.598], [-14.332, -1.729, 14.528], [-4.516, 0.674, 14.531], [-7.348, 1.04, 14.527], [-9.648, 3.594, 16.943], [-3.611, -0.634, 16.973], [-6.294, 0.139, 16.945], [-5.591, -2.587, 16.939], [-8.956, 0.904, 16.967], [-8.285, -1.801, 16.946], [-16.347, 0.501, 16.946], [-11.653, 1.678, 16.962], [-10.994, -1.014, 16.943], [-10.321, -3.738, 16.947], [-13.669, -0.274, 16.965], [-4.28, 2.051, 16.944], [-6.942, 2.838, 16.944], [-0.471, 0.128, 19.237], [-3.154, 0.902, 19.237], [-5.837, 1.677, 19.237], [-5.167, -1.034, 19.237], [-8.52, 2.451, 19.237], [-7.85, -0.26, 19.237], [-7.179, -2.97, 19.237], [-11.204, 3.226, 19.237], [-10.533, 0.515, 19.237], [-9.862, -2.196, 19.237], [-13.216, 1.29, 19.237], [-12.545, -1.421, 19.237], [-15.228, -0.647, 19.237], [-10.086, 2.064, 21.541], [-12.769, 2.838, 21.541], [-6.732, -1.422, 21.541], [-14.781, 0.902, 21.541], [-9.415, -0.647, 21.541], [-8.744, -3.358, 21.541], [-8.073, 4.0, 21.541], [-12.098, 0.128, 21.541], [-11.427, -2.583, 21.541], [-2.036, -0.26, 21.541], [-14.11, -1.809, 21.541], [-4.72, 0.515, 21.541], [-7.402, 1.289, 21.541]]}, "work_of_adhesion_is_capped": "The calculated work to part is larger than the metal's own work of cohesion, so the work of adhesion is the latter. The work to part is the interface's, and a margin of under about 0.1 J/m² doesn't settle which would break first.", "notes_on_the_results": {"warnings": ["By PET-MAD's energies of known phases, these two would react, by 0.14 eV an atom. This is their contact before any new phase has grown."]}, "run_times": ["search of a film's placings with PET-MAD (124 atoms): 132 s on 16 vCPUs (AMD EPYC).", "r²SCAN+rVV10 relaxation of a slab, 5 runs (52 to 124 atoms): 33 to 198 s each on 16 vCPUs (AMD EPYC, Intel Xeon)."]}